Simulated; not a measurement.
{"formula": "Na6CoSe4", "space_group": "P6_3mc", "property": "surface energy and band edges", "of": {"face": "(1 0 -1 1)", "terminations": ["Na, with Na at 0.35 Å and Na3Se2 at 0.48 Å beneath it as cut", "Se, with NaSe at 0.50 Å beneath it as cut"]}, "method": {"name": "r²SCAN on a slab", "program": "dft"}, "notes": ["The cut breaks 14.1 Na–Se (2.85 to 3.24 Å) and 1.0 Co–Se (2.45 Å) bonds per nm², for the two new faces together.", "The slab's two sides differ, so its energy and stress are their means, and any pair of numbers is in the order of the terminations.", "The slab is bare and stoichiometric. A learned potential (PET-OMat) chose its cut and starting positions, from which r²SCAN relaxed it, with its middle held.", "The remaining notes are on the crystal's structure and ground state.", "r²SCAN can choose the wrong magnetic order, or give one to a crystal that really has none."], "caution": "Some of these results are doubtful; see the notes after them.", "values": {"mean_surface_energy_J_per_m2": null, "ionisation_energy_eV": null, "electron_affinity_eV": null}, "structure": {"cell": {"a": 9.256, "c": 7.134}, "sites": [["Na", "6c", 0.1482, 0.8518, 0], ["Na", "6c", 0.471, 0.529, 0.3265], ["Co", "2b", "1/3", "2/3", 0.71], ["Se", "2b", "1/3", "2/3", 0.0527], ["Se", "6c", 0.1884, 0.8116, 0.6021]], "relaxed_in": "r²SCAN", "starting_structure": "a calculated one from the Materials Project", "slab": {"atoms": 66, "thickness_A": 16.0, "surface_cell": {"a": 9.26, "b": 11.69, "gamma": 66.7}}}, "ground_state": {"method": "r²SCAN", "program": "dft", "energy_above_hull_meV_per_atom": 0, "magnetic_order": "antiferromagnetic"}, "notes_on_the_results": {"notes": ["Those differ slightly, which adds to the error of any difference between the runs, and can by itself fail a check.", "The slab, or the cell that it's set against, may not have kept the crystal's state of spins and orbitals, since the slab has under a quarter of that cell's gap. More than 3.5 Å below the face, neighbouring atoms move 1.0 Å against each other as the slab relaxes, so it may no longer be a piece of this crystal. So its figures are unreliable, and none is given as a value.", "The remaining notes are on the crystal's structure and ground state.", "Without a U, the gap in r²SCAN of a compound with moments on an open d shell can be several times too narrow."], "on_the_method": {"known_error": "None applies, since it gives no value."}}, "run_times": {"this_property": ["The learned potential PET-OMat, first guess at the structure, which DFT may not use (22 atoms): 10 s on 4 vCPUs (AMD EPYC).", "The learned potential PET-OMat, screening and relaxations of candidate slabs, 5 runs: from 93 s (at most 96 atoms, 1 face) to 5.7 min (at most 96 atoms, 10 faces) on 16 vCPUs (AMD EPYC), summing to 16 min.", "r²SCAN relaxation in a fixed cell, 9 runs (spin-polarised, cell with vacuum): from 78 s (44 atoms, 16 k-points, 2 steps) to 14 min (132 atoms, 4 k-points, 5 steps) on 16 vCPUs, summing to 41 min.", "r²SCAN single point, 22 runs (spin-polarised): from 17 s (44 atoms, 4 k-points, cell with vacuum) to 26 min (132 atoms, 6 k-points, cell with vacuum) on 16 vCPUs, summing to 1.9 h.", "r²SCAN single point, 4 runs (22 atoms, spin-polarised): from 51 s (3×3×3 k-mesh) to 2.0 min (45 k-points) on 4 vCPUs (Intel Xeon), summing to 4.9 min.", "r²SCAN single point, 2 runs (132 atoms, spin-polarised, cell with vacuum): 13 min (20 k-points) and 54 min (24 k-points) on 32 vCPUs.", "r²SCAN single point with band energies, 4 runs (spin-polarised, cell with vacuum): from 1.9 min (66 atoms, 9 k-points, bands at 14 k-points) to 47 min (132 atoms, 6 k-points, bands at 14 k-points) on 16 vCPUs, summing to 84 min.", "r²SCAN single point with band energies (22 atoms, 3×3×3 k-mesh, bands at 1 k-point, spin-polarised): 36 s on 4 vCPUs (Intel Xeon).", "HSE06 single point with band energies (22 atoms, 3×3×3 k-mesh, bands at 3 k-points, spin-polarised): 3.1 min on 32 vCPUs (Intel Xeon).", "HSE06 single point, 2 runs (spin-polarised, cell with vacuum): 2.0 min (44 atoms, 4 k-points) and 9.6 min (66 atoms, 2 k-points) on 16 vCPUs.", "HSE06 single point (88 atoms, 2 k-points, spin-polarised, cell with vacuum): 12 min on 32 vCPUs (Intel Xeon).", "r²SCAN single point, 2 runs (66 atoms, spin-polarised, cell with vacuum): 12 min (9 k-points) and 22 min (36 k-points) on 16 vCPUs.", "Together these used 124 vCPU-hours.", "These runs were for 6 cuts of its faces together."]}}